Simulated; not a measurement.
{"formula": "Mg2HfZr", "space_group": "P4mm", "property": "plasma frequency and Fermi velocity", "method": {"name": "r²SCAN", "program": "The DFT code and BoltzTraP2 26.3.1", "known_error": "In our tests on 28 metals, its plasma frequencies missed the measured ones by 13% in the median and were mostly too high, most of all in the magnets Fe and FeSn, at 1.7 and 2.6 times the measured."}, "notes": ["BoltzTraP2 interpolated the bands from 528 irreducible k-points. The sums over the Fermi surface are at 300 K, without spin–orbit coupling. The plasma frequency is Drude's, unscreened. All electrons are taken to have one mean free path λ, which isn't calculated. Correlations that make electrons heavier are left out."], "structure": {"cell": {"a": 3.067, "c": 9.686}, "sites": [["Mg", "1a", 0, 0, 0], ["Mg", "1b", 0.5, 0.5, 0.2504], ["Hf", "1a", 0, 0, 0.5091], ["Zr", "1b", 0.5, 0.5, 0.7361]], "relaxed_in": "r²SCAN", "starting_structure": "a calculated one from the Alexandria database"}, "values": {"plasma_frequency_eV": 4.03, "rms_fermi_velocity_1e5_m_per_s": 5.31, "resistivity_times_mean_free_path_1e-16_ohm_m2": 18.6, "lowest_plasma_frequency_eV": 3.03, "highest_plasma_frequency_eV": 4.44, "resistivity_times_mean_free_path_along_best_axis_1e-16_ohm_m2": 15.1, "resistivity_times_mean_free_path_along_worst_axis_1e-16_ohm_m2": 34.6}, "ground_state": {"method": "r²SCAN", "program": "dft", "energy_above_hull_meV_per_atom": 4, "magnetic_order": "none"}, "notes_on_the_results": {"notes": ["The plasma frequency is 4.44 eV in the ab plane and 3.03 along c, with a root mean square of 4.03. On their own k-mesh, these sums have 0.50 states per eV and atom at the Fermi level.", "The resistivity times λ is 15.1 × 10⁻¹⁶ Ω m² in the ab plane and 34.6 along c, with a harmonic mean of 18.6."]}, "run_times": {"this_property": ["r²SCAN single point with band energies, 5 runs (4 atoms, 486 k-points): from 13 s (bands at 90 k-points) to 26 s (bands at 320 k-points) on 4 vCPUs (AMD EPYC), summing to 1.7 min.", "BoltzTraP2, band interpolation and Boltzmann transport, 3 runs (4 atoms, 4 bands): from 8 s (90 irreducible k-points) to 10 s (528 irreducible k-points) on 4 vCPUs (AMD EPYC), summing to 27 s.", "Together these used 8.6 vCPU-minutes."]}}